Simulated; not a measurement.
{"formula": "Mg2SnBi", "space_group": "P1", "property": "plasma frequency and Fermi velocity", "method": {"name": "r²SCAN+rVV10", "program": "The DFT code and BoltzTraP2 26.3.1", "known_error": "In our tests on 28 metals, its plasma frequencies missed the measured ones by 13% in the median and were mostly too high, most of all in the magnets Fe and FeSn, at 1.7 and 2.6 times the measured."}, "notes": ["BoltzTraP2 interpolated the bands from 3992 irreducible k-points. The sums over the Fermi surface are at 300 K, without spin–orbit coupling. The plasma frequency is Drude's, unscreened. All electrons are taken to have one mean free path λ, which isn't calculated. Correlations that make electrons heavier are left out."], "caution": "Some of these results are doubtful; see the notes after them.", "structure": {"cell": {"a": 4.613, "b": 5.481, "c": 9.361, "alpha": 83.04, "beta": 77.5, "gamma": 82.68}, "sites": [["Mg", "1a", 0, 0, 0], ["Mg", "1a", 0.1602, 0.4349, 0.1949], ["Mg", "1a", 0.351, 0.4854, 0.7923], ["Mg", "1a", 0.7058, 0.7362, 0.4553], ["Sn", "1a", 0.3484, 0.0064, 0.6932], ["Sn", "1a", 0.8993, 0.2218, 0.5286], ["Bi", "1a", 0.2682, 0.9136, 0.272], ["Bi", "1a", 0.7478, 0.5288, 0.9941]], "relaxed_in": "r²SCAN+rVV10", "starting_structure": "a calculated one from the Alexandria database"}, "values": {"plasma_frequency_eV": 0.94, "rms_fermi_velocity_1e5_m_per_s": 4.15, "resistivity_times_mean_free_path_1e-16_ohm_m2": 248, "lowest_plasma_frequency_eV": 0.65, "highest_plasma_frequency_eV": 1.29, "resistivity_times_mean_free_path_along_best_axis_1e-16_ohm_m2": 142, "resistivity_times_mean_free_path_along_worst_axis_1e-16_ohm_m2": 458}, "ground_state": {"method": "r²SCAN+rVV10", "program": "dft", "energy_above_hull_meV_per_atom": 93, "magnetic_order": "none"}, "notes_on_the_results": {"notes": ["The plasma frequency is 1.29 eV at 18° from [1−1−1], 0.75 at 28° from [01−1] and 0.65 at 28° from a, with a root mean square of 0.94. On their own k-mesh, these sums have 0.056 states per eV and atom at the Fermi level.", "The resistivity times λ is 142 × 10⁻¹⁶ Ω m² at 17° from [1−1−1], 351 at 26° from [01−1] and 458 at 26° from a, with a harmonic mean of 248.", "In this method it has few carriers, whose number rests on a slight overlap of the bands, so these figures are only rough."]}, "run_times": {"this_property": ["r²SCAN+rVV10 single point with band energies, 8 runs (8 atoms, 224 k-points): from 18 s (bands at 182 k-points) to 62 s (bands at 1,996 k-points) on 16 vCPUs (AMD EPYC), summing to 4.7 min.", "BoltzTraP2, band interpolation and Boltzmann transport, 3 runs (8 atoms, 4 bands): from 4 s (182 irreducible k-points) to 9 s (1,302 irreducible k-points) on 4 vCPUs (AMD EPYC), summing to 17 s.", "BoltzTraP2, band interpolation and Boltzmann transport (8 atoms, 4 bands, 3,992 irreducible k-points): 42 s on 32 vCPUs (AMD EPYC).", "Together these used 98 vCPU-minutes."]}}